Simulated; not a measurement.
{"defect": "interstitial O", "place": "0.4 Å into the amorphous Al₂SiO₅ from interface 2, the N face, (000-1), of GaN under Al₂SiO₅", "stack": "Al₂SiO₅ on GaN(0001)", "series": ["interstitial O in a stack of Al₂SiO₅ on GaN(0001), by its depth at interface 2, the N face, (000-1), of GaN under Al₂SiO₅"], "model": "The clean cell has 275 atoms and is 11.5 × 11.5 Å in the plane. It repeats 13 Å of GaN and 11 Å of amorphous Al₂SiO₅, with no vacuum. The cell is a periodic stack of 13 Å of GaN(0001), at its own r²SCAN lattice in the plane, and 11 Å of amorphous Al₂SiO₅, of about 2.8 g/cm³. The channel's two faces have 14 Ga–O, 7 N–Al, 5 N–Si, 3 N–H and 1 Ga–H bonds. The film has just enough oxygen to close every shell. The learned potentials NEP89 and PET-MAD melted the film and cooled it over about 110 ps, with restraints that kept the faces' chosen bonds, the layers and a small dipole, and kept it from crystallising. It was chosen from several such quenches for a clean gap and a weak field in the channel, in r²SCAN. r²SCAN made and undid 12 defects in it, to let it settle, and relaxed its atoms and its period. A real interface has many local structures, and this is only one model.", "method": "Plane-wave PAW DFT in our DFT code, with waves that fade out about a cutoff of 510 eV and end at 561, the one k-point (¼, ¼, ¼) and 0.01 eV of Gaussian smearing. The meta-GGA r²SCAN and the screened hybrid HSE06 each relaxed all the atoms, at a fixed lattice. The learned potential PET-MAD, which knows no charge, relaxed 151 starts near this site and proposed 32 forms. Rough neutral single points, and then the relaxed states' orbitals, suggested which charges could be stable with the Fermi level between about -0.9 and 4.8 eV on HSE06's scale below. No charge past ±4 was tried, nor past ±2 in a cell that differs from the clean one only by an O atom or an added H. r²SCAN relaxed the likeliest forms, and some that were built by rule, with the charge +2, +1, 0, −1 or −2. In each charge that it held, it also relaxed any new form among the lowest two that another learned potential found from those forms and 32 or more distortions. That search had two rounds, whose starts and forms are counted together, repeats included. The second had more and other distortions, and handed up to twice as many forms to r²SCAN. HSE06 relaxed the lowest of them and further starts, with the charge 0, −1 or −2. Each charge's lowest state was then solved again, in every functional, with a free spin and a search for lower electronic states. A charge counts only if it stays at the defect. Its periodic images are removed by this study's own solution of Komsa and Pasquarello's model, with a Gaussian charge and a fitted dipole between layers of calculated permittivity, lined up at the far atoms. As a check, HSE06 relaxed each state again in a cell of twice the area, without that search. A layer's band edges are calculated apart, in the same functional on a k-mesh, and lined up by the potential at its inner atoms. They are the bulk material's, and lack a thin layer's confinement, though a monolayer's are those of the lone sheet. A crystal's have r²SCAN's shift from spin–orbit coupling, which nothing else has, and a glass's lie in the tails of its bands. No energy has vibrations or temperature.", "known_errors": "Against 10 measured levels of dangling bonds at Si and SiC under SiO₂, HSE06 was 0.58 eV off on average (28% of the gap). That failed our check, as it did no better between like cases than predicting no change. On Si its +1/0 levels were on average 0.31 eV too low (28%), and its 0/−1 levels 0.13 eV too high (12%). On SiC those of a C adatom over a second-layer C, which may not be the measured centre, were 2.01 eV too high (62%). On the hollow site, which was tried afterwards, its +1/0 level was 0.43 eV too low (13%), and its 0/−1 level 0.92 eV too high (28%). Against 46 measured levels of main-group defects in bulk crystals, placed in the middle of such stacks' channels, HSE06 gave a value for 43, and was 0.13 eV off on average (7% of the gap). That missed our marks, but beat predicting no change between like cases. Against 24 measured levels of transition metals placed likewise, HSE06 was 0.18 eV off on average (13% of the gap). That passed our check. Against 9 measured levels in insulators, which are less surely assigned, HSE06 gave a value for 7, and was 0.54 eV off on average (8% of the insulator's calculated gap), mostly too low. That missed our marks, but beat predicting no change between like cases. Against 36 measured valence offsets at insulators, HSE06 was 0.73 eV off on average (36% of their size), mostly too low. That missed our marks, but beat predicting no change between like cases. HSE06's isotropic hyperfine couplings were a median of 22% from 9 measured ones. That missed our marks, but beat predicting no change between like cases. A 4×4 k-mesh moved r²SCAN's formation energies of seven defects by up to 0.03 eV (about 1%) in a stack on Si that is 12 Å wide, and a Si vacancy's by 0.18 eV (about 5%) in one of 11 Å. The search for forms had one round unless the method says two, and it can miss a lower one, above all in a glass. After one round, a harder search put some charge over 0.1 eV lower in r²SCAN in 18 of 70 random defects, by 0.55 eV on average (19% of those formation energies) and up to 1.3. After two, a third round did so in 8 of 50 others, by 0.47 eV on average (23% of those formation energies) and up to 1.0. A state with fewer than two unpaired electrons had our DFT code's light search for lower electronic states, and its standard one lowered none of 180 such states. In 139 defects, VASP's r²SCAN levels on the same structures differed by 0.02 eV on average (0.8% of the first layer's HSE06 gap).", "notes": ["In HSE06 these atoms have left their sites in the clean stack, by up to 1.6 Å: in charge −1 and −2, Al253. The energies and levels of such a charge include that rearrangement.", "In HSE06's charge −1 and −2 the stack has rebonded well beyond the defect, and an atom over 5 Å away has moved by over 1 Å. Its energy and levels include that rearrangement.", "In HSE06's charge 0 and −1 one of the stack's own H atoms has left its bond (N2–H166), which makes another defect. Its energy and levels include that reaction.", "In HSE06's charge −1 the added atom has pushed one of the stack's own over 2 Å away. The place given is the added atom's, and the trap may lie several Å from it.", "The defect may have further levels in its own layer's wider gap, since a charge whose orbital lies in the bands of GaN can't be kept on it here."], "conventions": "Edges, levels and orbitals count from each functional's own valence edge of GaN, where that layer comes nearest to the defect. A formation energy has the Fermi level there, and exchanges atoms with O₂ molecules. Atoms keep their numbers in the clean stack. The near atoms' places count from the defect's centre, with z across the layers. Each is at its periodic image nearest that, so a bond may cross the cell's edge. An IAO charge is an atom's charge in our DFT code's intrinsic atomic orbitals. A distortion includes any shift of whole layers against each other, which so small a cell can exaggerate.", "band_edges_eV": {"HSE06": {"GaN": {"valence": 0.0, "conduction": 3.21}, "amorphous Al₂SiO₅": {"valence": -0.94, "conduction": 4.77}}, "HISS": {"GaN": {"valence": 0.0, "conduction": 4.06}, "amorphous Al₂SiO₅": {"valence": -1.18, "conduction": 5.58}}, "TASK": {"GaN": {"valence": 0.0, "conduction": 3.11}, "amorphous Al₂SiO₅": {"valence": -0.76, "conduction": 5.76}}, "r²SCAN": {"GaN": {"valence": 0.0, "conduction": 2.36}, "amorphous Al₂SiO₅": {"valence": -0.7, "conduction": 3.92}}, "G₀W₀ from HSE06, in the bulk crystal, on HSE06's scale, with no like correction to the defect's levels": {"known_error": "G₀W₀'s edges aren't shown to be better than the hybrids'. It has no vertex terms or vibrations, its gap of Si is 1.41 eV, or 26% over the 1.12 measured at room temperature, and a start from r²SCAN made seven crystals' gaps 6 to 15% narrower.", "GaN": {"valence": -0.8, "conduction": 3.11}}}, "lowest held charges as the Fermi level rises through the gap of GaN": {"HSE06": ["0", "−2"], "HISS": ["0", "−1", "−2"], "TASK": ["0", "−1", "−2"], "r²SCAN": ["0", "−1", "−2"]}, "charge_transition_levels": [{"charges": "0/−1", "eV": {"HSE06": 0.82, "HISS": 0.89, "TASK": 0.04, "r²SCAN": 0.02}, "against GaN": {"in the gap": ["HSE06", "HISS", "TASK", "r²SCAN"]}, "in_HSE06": {"both_charges_can_be_the_lowest": false, "mass_weighted_distortion_angstrom_root_u": 16.7, "note": "The two charges differ in their bonds, so the distortion and any relaxation energy include that rebonding, which may have a barrier.", "from the edges of GaN, eV": {"over_valence": 0.82, "under_conduction": 2.39}, "from the edges of amorphous Al₂SiO₅, eV": {"over_valence": 1.76, "under_conduction": 3.95}, "eV in a cell of twice the area": 0.76}}, {"charges": "0/−2", "eV": {"HSE06": 0.68, "HISS": 0.91, "TASK": 0.06, "r²SCAN": 0.03}, "against GaN": {"in the gap": ["HSE06", "HISS", "TASK", "r²SCAN"]}, "in_HSE06": {"both_charges_can_be_the_lowest": true, "mass_weighted_distortion_angstrom_root_u": 17.4, "note": "The two charges differ in their bonds, so the distortion and any relaxation energy include that rebonding, which may have a barrier.", "from the edges of GaN, eV": {"over_valence": 0.68, "under_conduction": 2.53}, "from the edges of amorphous Al₂SiO₅, eV": {"over_valence": 1.62, "under_conduction": 4.1}, "eV in a cell of twice the area": 0.63}}, {"charges": "−1/−2", "eV": {"HSE06": 0.53, "HISS": 0.93, "TASK": 0.07, "r²SCAN": 0.04}, "against GaN": {"in the gap": ["HSE06", "HISS", "TASK", "r²SCAN"]}, "in_HSE06": {"both_charges_can_be_the_lowest": false, "mass_weighted_distortion_angstrom_root_u": 4.9, "note": "The two charges differ in their bonds, so the distortion and any relaxation energy include that rebonding, which may have a barrier.", "from the edges of GaN, eV": {"over_valence": 0.53, "under_conduction": 2.68}, "from the edges of amorphous Al₂SiO₅, eV": {"over_valence": 1.48, "under_conduction": 4.24}, "at the fixed atoms of charge −1": {"vertical_level_eV": 2.2, "relaxation_energy_eV": 1.66}, "eV in a cell of twice the area": 0.5}}], "U = E(q+1) + E(q−1) − 2E(q), in eV, by q": {"−1": {"HSE06": -0.29, "HISS": 0.04, "TASK": 0.02, "r²SCAN": 0.03}}, "charge_states": [{"charge": "0", "formation_energy_eV": {"HSE06": 0.28, "HISS": 0.27, "r²SCAN": 0.17}, "in_HSE06": {"net_spin_moment_mu_B": 0, "atoms": [{"atom": "O276", "bonds_angstrom": {"H166": 0.983, "N2": 1.47}, "bond_angles_degrees": [106.3], "iao_charge": -0.45}, {"atom": "N2", "bonds_angstrom": {"O276": 1.47, "Ga20": 1.963, "Ga17": 1.969, "Ga23": 2.018}, "bond_angles_degrees": [99.3, 101.9, 108.7, 111.7, 113.9, 121.1], "iao_charge": -0.48, "iao_charge_in_the_clean_stack": -0.82}, {"atom": "H166", "bonds_angstrom": {"O276": 0.983}, "iao_charge": 0.4, "iao_charge_in_the_clean_stack": 0.31}], "new_bonds_angstrom": {"N2–O276": 1.47, "H166–O276": 0.98, "Al177–O257": 2.25}, "broken_bonds_angstrom": {"N2–H166": 1.98}, "largest_move_of_a_host_atom_angstrom": {"within 5 Å": 1.1, "beyond": 0.15}, "included_correction_for_periodic_images_eV": 0.0, "near_atoms_angstrom": {"O276": [0.0, 0.0, 0.0], "H166": [-0.62, -0.62, -0.44], "N2": [0.07, -0.41, 1.41], "Al229": [-0.89, 2.39, -0.31], "Ga17": [-1.3, 0.79, 2.16], "O259": [-2.21, -1.25, -0.83], "Ga20": [1.91, 0.09, 1.88], "O257": [0.75, 2.79, -0.69], "Ga23": [-0.24, -2.33, 1.95], "N3": [-0.81, 2.51, 1.54], "O237": [-2.5, 1.69, -0.83], "Al194": [-3.13, 0.13, -0.38], "O186": [1.8, -2.37, -1.11], "N7": [2.32, 1.85, 1.23], "Si275": [2.39, 2.29, -0.62], "N1": [-3.03, 0.22, 1.48], "O204": [-0.63, -3.31, -0.76]}}, "change of HSE06's formation energy in a cell of twice the area, eV": 0.01, "higher_forms_without_the_electronic_search": {"r²SCAN": [{"eV_higher": 0.44, "net_spin_moment_mu_B": 0, "new_bonds_angstrom": {"N2–O276": 1.47, "H166–O276": 0.99}, "broken_bonds_angstrom": {"N2–H166": 1.99}}, {"eV_higher": 1.19, "net_spin_moment_mu_B": 0, "new_bonds_angstrom": {"O186–O276": 1.46, "O191–Si205": 1.69, "O204–Si269": 1.92, "Si205–O276": 1.71}, "broken_bonds_angstrom": {"O186–Si205": 2.64, "O191–Si275": 2.77, "Al220–O236": 2.67}}, {"eV_higher": 2.16, "net_spin_moment_mu_B": 0, "new_bonds_angstrom": {"O186–O276": 1.49, "O191–Si205": 1.87, "Al223–O276": 1.82}, "broken_bonds_angstrom": {"O186–Al223": 2.4, "O239–Si269": 2.52}}, {"eV_higher": 2.27, "net_spin_moment_mu_B": 0, "new_bonds_angstrom": {"O204–O276": 1.5, "Al220–O276": 1.86, "Si221–O276": 1.72}, "broken_bonds_angstrom": {"O204–Al220": 2.84}}]}}, {"charge": "−1", "formation_energy_eV": {"HSE06": 1.1, "HISS": 1.16, "r²SCAN": 0.19}, "in_HSE06": {"net_spin_moment_mu_B": 1, "atoms": [{"atom": "O276", "bonds_angstrom": {"H166": 0.959, "Al229": 1.767, "Al194": 1.859}, "bond_angles_degrees": [114.1, 119.7, 125.7], "iao_charge": -0.79}, {"atom": "N2", "bonds_angstrom": {"Ga20": 1.924, "Ga23": 1.943, "Ga17": 1.952}, "bond_angles_degrees": [116.2, 116.4, 117.6], "iao_charge": -0.58, "iao_charge_in_the_clean_stack": -0.82}, {"atom": "H166", "bonds_angstrom": {"O276": 0.959}, "iao_charge": 0.43, "iao_charge_in_the_clean_stack": 0.31}, {"atom": "Al174", "bonds_angstrom": {"O270": 1.695, "O250": 1.812, "O266": 1.823, "O171": 1.879}, "bond_angles_degrees": [88.3, 105.4, 109.1, 112.1, 112.2, 127.1], "iao_charge": 1.38, "iao_charge_in_the_clean_stack": 1.35}, {"atom": "O211", "bonds_angstrom": {"Si215": 1.575, "Al261": 1.742}, "bond_angles_degrees": [129.9], "iao_charge": -0.92, "iao_charge_in_the_clean_stack": -0.88}, {"atom": "O188", "bonds_angstrom": {"Al253": 1.714, "Al184": 1.794}, "bond_angles_degrees": [156.1], "iao_charge": -0.96, "iao_charge_in_the_clean_stack": -0.88}, {"atom": "Al194", "bonds_angstrom": {"O259": 1.702, "O237": 1.721, "O276": 1.859, "N1": 1.873}, "bond_angles_degrees": [93.8, 99.9, 102.2, 107.5, 107.5, 141.6], "iao_charge": 1.33, "iao_charge_in_the_clean_stack": 1.28}, {"atom": "O219", "bonds_angstrom": {"Al261": 1.723, "Al178": 1.773}, "bond_angles_degrees": [132.6], "iao_charge": -0.93, "iao_charge_in_the_clean_stack": -0.91}], "new_bonds_angstrom": {"H166–O276": 0.96, "Al177–O257": 1.99, "Al184–O237": 1.92, "Al194–O276": 1.86, "O213–Al253": 1.96, "Al229–O276": 1.77, "Al231–O256": 2.19}, "broken_bonds_angstrom": {"N2–H166": 3.33, "Al174–O211": 2.84, "O188–Al194": 2.87, "O219–Al222": 2.73, "Al223–O233": 2.4, "Al229–O237": 3.38, "O250–Al253": 3.56}, "largest_move_of_a_host_atom_angstrom": {"within 5 Å": 2.21, "beyond": 1.57}, "hirshfeld_spins": {"N2": 0.76}, "hyperfine_couplings_MHz": [{"atom": "Ga20", "isotope": "Ga-69", "isotropic": -116.0, "principal_values": [-117.4, -116.6, -114.0]}, {"atom": "N2", "isotope": "N-14", "isotropic": 32.2, "principal_values": [-7.2, -7.1, 110.8]}, {"atom": "Ga23", "isotope": "Ga-69", "isotropic": -95.3, "principal_values": [-97.2, -95.2, -93.4]}, {"atom": "Ga17", "isotope": "Ga-69", "isotropic": -91.7, "principal_values": [-93.5, -92.3, -89.1]}], "localised_orbitals": [{"eV": 2.07, "spin": "down", "filling": 0.0, "share_on_the_near_atoms": 0.74, "largest_shares": {"N2": 0.69}}], "included_correction_for_periodic_images_eV": 0.12, "near_atoms_angstrom": {"H166": [-0.69, 0.38, -1.46], "N2": [0.19, -0.5, 1.63], "O276": [-1.22, 0.97, -0.93], "Ga17": [-1.18, 0.78, 2.15], "Al229": [-0.7, 2.53, -0.27], "Ga20": [2.02, 0.08, 1.83], "Al194": [-2.85, 0.25, -0.4], "O259": [-2.44, -1.33, -0.89], "N3": [-0.75, 2.54, 1.56], "Ga23": [-0.2, -2.37, 1.99], "O257": [0.89, 2.96, -0.64], "N1": [-2.89, 0.26, 1.48], "O186": [1.9, -2.42, -1.11], "N7": [2.37, 1.88, 1.25], "O204": [-0.6, -3.24, -0.82], "Si275": [2.52, 2.35, -0.59], "O237": [-3.9, 1.55, -0.79], "O188": [-5.54, -0.44, -1.15], "Al184": [-5.8, 1.27, -0.66], "O266": [3.91, 0.67, -4.48], "O250": [-4.31, 0.73, -4.35], "O219": [-2.5, 2.72, -4.99], "Al253": [-5.6, -1.8, -2.19], "Al261": [-4.03, 2.52, -4.24], "O171": [5.25, -1.45, -3.89], "Al178": [-1.39, 4.1, -5.11], "Al174": [5.58, 0.08, -4.93], "O211": [-5.47, 2.88, -5.15], "O270": [-5.78, -0.29, -6.58], "Si215": [-5.78, 4.07, -6.13]}}, "change of HSE06's formation energy in a cell of twice the area, eV": -0.05, "higher_forms_without_the_electronic_search": {"r²SCAN": [{"eV_higher": 0.79, "net_spin_moment_mu_B": 1, "new_bonds_angstrom": {"H166–O276": 0.96, "Al177–O257": 1.96, "Al229–O276": 1.78}, "broken_bonds_angstrom": {"N2–H166": 2.76}}, {"eV_higher": 0.97, "net_spin_moment_mu_B": 1, "new_bonds_angstrom": {"H166–O276": 0.96, "Al177–O257": 2.07, "Al194–O276": 2.06, "Al229–O276": 1.8}, "broken_bonds_angstrom": {"N2–H166": 2.67, "Al184–O251": 2.5}}]}}, {"charge": "−2", "formation_energy_eV": {"HSE06": 1.64, "HISS": 2.1, "r²SCAN": 0.23}, "in_HSE06": {"net_spin_moment_mu_B": 0, "atoms": [{"atom": "O276", "bonds_angstrom": {"Al229": 1.681, "Al194": 1.718}, "bond_angles_degrees": [119.0], "iao_charge": -0.96}, {"atom": "O154", "bonds_angstrom": {"Si238": 1.587, "Ga139": 1.812}, "bond_angles_degrees": [152.6], "iao_charge": -0.87, "iao_charge_in_the_clean_stack": -0.85}, {"atom": "Al235", "bonds_angstrom": {"O157": 1.717, "O153": 1.79, "O203": 1.81, "O185": 1.871}, "bond_angles_degrees": [96.4, 104.1, 105.0, 110.3, 114.1, 123.5], "iao_charge": 1.34, "iao_charge_in_the_clean_stack": 1.32}, {"atom": "Al174", "bonds_angstrom": {"O270": 1.699, "O250": 1.813, "O266": 1.82, "O171": 1.868}, "bond_angles_degrees": [88.9, 107.0, 107.7, 112.0, 112.2, 127.1], "iao_charge": 1.38, "iao_charge_in_the_clean_stack": 1.35}, {"atom": "O211", "bonds_angstrom": {"Si215": 1.572, "Al261": 1.741}, "bond_angles_degrees": [130.8], "iao_charge": -0.92, "iao_charge_in_the_clean_stack": -0.88}, {"atom": "O188", "bonds_angstrom": {"Al253": 1.708, "Al184": 1.783}, "bond_angles_degrees": [162.4], "iao_charge": -0.96, "iao_charge_in_the_clean_stack": -0.88}, {"atom": "Al194", "bonds_angstrom": {"O259": 1.714, "O276": 1.718, "O237": 1.755, "N1": 1.915}, "bond_angles_degrees": [99.1, 103.3, 104.7, 108.9, 110.5, 128.8], "iao_charge": 1.3, "iao_charge_in_the_clean_stack": 1.28}, {"atom": "O219", "bonds_angstrom": {"Al261": 1.725, "Al178": 1.767}, "bond_angles_degrees": [134.1], "iao_charge": -0.94, "iao_charge_in_the_clean_stack": -0.91}], "new_bonds_angstrom": {"Al177–O257": 1.95, "Al184–O237": 1.9, "Al194–O276": 1.72, "Al206–O249": 2.06, "O213–Al253": 1.95, "Al229–O276": 1.68, "Al231–O256": 2.2}, "broken_bonds_angstrom": {"O154–Al235": 2.54, "Al174–O211": 2.92, "O188–Al194": 3.24, "O219–Al222": 2.72, "Al229–O237": 3.4, "Al246–O260": 2.65, "O250–Al253": 3.61}, "largest_move_of_a_host_atom_angstrom": {"within 5 Å": 1.36, "beyond": 1.61}, "included_correction_for_periodic_images_eV": 0.52, "near_atoms_angstrom": {"H166": [0.03, -0.43, 0.44], "N2": [0.19, -0.51, 1.45], "O276": [-1.12, 0.89, -0.79], "Ga17": [-1.14, 0.77, 2.12], "Al229": [-0.69, 2.44, -0.28], "Ga20": [1.99, 0.06, 1.84], "Al194": [-2.68, 0.29, -0.39], "O259": [-2.62, -1.37, -0.82], "Ga23": [-0.19, -2.35, 1.98], "N3": [-0.72, 2.55, 1.59], "O257": [0.9, 2.99, -0.61], "N1": [-2.87, 0.25, 1.51], "O186": [1.9, -2.43, -1.07], "N7": [2.38, 1.87, 1.27], "O204": [-0.61, -3.2, -0.82], "Si275": [2.51, 2.35, -0.58], "O237": [-3.91, 1.48, -0.77], "O188": [-5.73, -0.46, -1.21], "Al184": [-5.79, 1.24, -0.65], "O266": [3.91, 0.66, -4.49], "O250": [-4.31, 0.73, -4.38], "O219": [-2.47, 2.76, -4.97], "Al253": [-5.62, -1.84, -2.21], "Al261": [-4.01, 2.53, -4.24], "Al178": [-1.34, 4.12, -5.06], "O171": [5.25, -1.47, -3.91], "Al174": [5.57, 0.06, -4.93], "O211": [-5.42, 2.93, -5.18], "O185": [-1.08, 4.57, -7.02], "O270": [-5.77, -0.3, -6.59], "O203": [-2.21, -4.66, -7.17], "Si238": [-3.01, -3.44, -8.0], "Si215": [-5.71, 4.15, -6.13], "Al235": [-1.82, 5.68, -8.32], "O154": [-2.7, -3.94, -9.48], "O157": [-0.04, -5.33, -9.29], "O153": [-2.94, 4.63, -9.25], "Ga139": [-3.0, -3.97, -11.26]}}, "change of HSE06's formation energy in a cell of twice the area, eV": -0.09, "higher_forms_without_the_electronic_search": {"r²SCAN": [{"eV_higher": 0.66, "net_spin_moment_mu_B": 0, "new_bonds_angstrom": {"Al177–O257": 1.94, "Al184–O237": 1.93, "Al194–O276": 1.72, "Al229–O276": 1.68}, "broken_bonds_angstrom": {"O188–Al194": 3.19, "O219–Al222": 2.68, "Al229–O237": 3.35}}, {"eV_higher": 0.71, "net_spin_moment_mu_B": 0, "new_bonds_angstrom": {"H166–O276": 1.0, "Al177–O257": 1.97, "Al184–O237": 1.95, "Al194–O276": 1.84, "O213–Al253": 1.94, "Al229–O276": 1.77}, "broken_bonds_angstrom": {"N2–H166": 1.94, "Al174–O211": 2.81, "O188–Al194": 2.99, "O219–Al222": 2.71, "Al229–O237": 3.38, "O250–Al253": 3.57}}, {"eV_higher": 1.41, "net_spin_moment_mu_B": 0, "new_bonds_angstrom": {"H166–O276": 1.02, "Al177–O257": 1.96, "Al184–O237": 2.0, "Al194–O276": 1.83, "Al229–O276": 1.77}, "broken_bonds_angstrom": {"N2–H166": 1.83, "O188–Al194": 2.98, "O219–Al222": 2.62, "Al229–O237": 3.3}}, {"eV_higher": 2.16, "net_spin_moment_mu_B": 0, "new_bonds_angstrom": {"H166–O276": 0.96, "Al177–O257": 1.92, "Al229–O276": 1.75}, "broken_bonds_angstrom": {"N2–H166": 2.69, "Al184–O251": 2.54}}]}}], "charges_tried_and_not_held": {"r²SCAN": {"+2": "a hole lay in the stack's own filled states, wholly or in part"}}, "agreement_of_the_functionals": {"formation_energies_of_one_sign": "3 of 3"}, "run_times": ["r²SCAN relaxation in our DFT code (275 atoms): 123 s on 16 vCPUs (AMD EPYC).", "search of the defect's forms with the learned potential PET-MAD, 2 runs (276 atoms): 451 to 1,115 s each on 16 vCPUs (AMD EPYC, Intel Xeon).", "r²SCAN single point with a search for lower states in our DFT code (275 atoms): 134 s on 16 vCPUs (AMD EPYC).", "r²SCAN rough single points on the proposed forms in our DFT code, 8 runs (276 atoms): 157 to 241 s each on 16 vCPUs (AMD EPYC 9755, Intel Xeon, Intel Xeon 6975P-C).", "r²SCAN relaxation in our DFT code, 25 runs (275 to 276 atoms): 12 to 36 s each on one H100.", "relaxations with a learned potential, and not DFT, 5 runs (276 atoms): 10 to 26 s each on one shared H100.", "r²SCAN single point with a search for lower states in our DFT code, 4 runs (276 atoms): 14 to 17 s each on one H100.", "HSE06 relaxation in our DFT code (275 atoms): 426 s on 16 vCPUs (AMD EPYC).", "HSE06 single point with a search for lower states in our DFT code (275 atoms): 43 s on one H200.", "HSE06 relaxation in our DFT code, 6 runs (276 to 551 atoms): 18 to 103 s each on one H100.", "HSE06 single point with a search for lower states in our DFT code, 4 runs (276 atoms): 39 to 48 s each on one H100.", "HISS single point with a search for lower states in our DFT code, 4 runs (275 to 276 atoms): 57 to 81 s each on one H100.", "TASK single point with a search for lower states in our DFT code, 3 runs (276 atoms): 13 to 19 s each on one H100.", "TASK single point with a search for lower states in our DFT code (275 atoms): 131 s on 16 vCPUs (AMD EPYC).", "HSE06 relaxation in our DFT code (550 atoms): 34 s on one H200."]}